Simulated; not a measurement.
{"formula": "Nb5V2Mo4", "space_group": "C2/m", "property": "plasma frequency and Fermi velocity", "method": {"name": "r²SCAN", "program": "The DFT code and BoltzTraP2 26.3.1", "known_error": "In our tests on 28 metals, its plasma frequencies missed the measured ones by 13% in the median and were mostly too high, most of all in the magnets Fe and FeSn, at 1.7 and 2.6 times the measured."}, "notes": ["The sums over the Fermi surface are at 300 K, without spin–orbit coupling. The plasma frequency is Drude's, unscreened. All electrons are taken to have one mean free path λ, which isn't calculated. Correlations that make electrons heavier are left out."], "caution": "Some of these results are doubtful; see the notes after them.", "structure": {"cell": {"a": 16.444, "b": 3.177, "c": 7.04, "beta": 104.16}, "sites": [["Nb", "2a", 0, 0, 0], ["Nb", "4i", 0.2763, 0, 0.3609], ["Nb", "4i", 0.3645, 0, 0.819], ["V", "4i", 0.0856, 0, 0.4591], ["Mo", "4i", 0.1804, 0, 0.9058], ["Mo", "4i", 0.4551, 0, 0.2817]], "relaxed_in": "r²SCAN", "starting_structure": "a calculated one from the Alexandria database"}, "values": {"plasma_frequency_eV": 6.24, "rms_fermi_velocity_1e5_m_per_s": 5.34, "resistivity_times_mean_free_path_1e-16_ohm_m2": 7.28, "lowest_plasma_frequency_eV": 5.52, "highest_plasma_frequency_eV": 7.22, "resistivity_times_mean_free_path_along_best_axis_1e-16_ohm_m2": 5.62, "resistivity_times_mean_free_path_along_worst_axis_1e-16_ohm_m2": 8.91}, "ground_state": {"method": "r²SCAN", "program": "dft", "energy_above_hull_meV_per_atom": 70, "magnetic_order": "none"}, "notes_on_the_results": {"notes": ["The plasma frequency is 7.22 eV along b, 5.84 normal to the ab plane and 5.52 along a, with a root mean square of 6.24. On their own k-mesh, these sums have 0.85 states per eV and atom at the Fermi level.", "The resistivity times λ is 5.62 × 10⁻¹⁶ Ω m² along b, 8.20 at 2° from the normal to the ab plane and 8.91 at 2° from a, with a harmonic mean of 7.28.", "A check of the slopes at some points suggests that the interpolation makes the plasma frequency about 4% too low."]}, "run_times": {"this_property": ["r²SCAN single point with band energies, 15 runs (11 atoms, 240 k-points): from 8 s (bands at 128 k-points) to 33 s (bands at 1,225 k-points) on 16 vCPUs (AMD EPYC), summing to 5.3 min.", "BoltzTraP2, band interpolation and Boltzmann transport, 4 runs (11 atoms): from 9 s (13 bands, 128 irreducible k-points) to 39 s (14 bands, 2,430 irreducible k-points) on 4 vCPUs (AMD EPYC), summing to 77 s.", "BoltzTraP2, band interpolation and Boltzmann transport (11 atoms, 14 bands, 7,352 irreducible k-points): 2.4 min on 32 vCPUs (AMD EPYC).", "Together these used 2.8 vCPU-hours."]}}